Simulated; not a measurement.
{"formula": "ScTiCoNi", "space_group": "F-43m", "property": "electron–phonon coupling and superconductivity", "method": {"name": "An attempt at harmonic phonons and their coupling to the electrons by linear response in r²SCAN, without spin–orbit coupling, and then at the isotropic Eliashberg equations, with an assumed μ* of 0.13, the conventional value (arXiv:cond-mat/9604124), which we take at the phonons' root mean square energy", "program": "dft", "known_error": "In our tests on 39 superconductors it gave 0.3 to 5.5 times the measured transition temperature, and typically 1.3 times, on 20 its λ was typically 1.5 times the value inferred from experiment, and a few metals that hardly superconduct, or don't, got transitions of up to 12 K."}, "notes": ["Spin fluctuations are left out, and if they are strong here they would lower the transition, or remove it.", "The remaining notes are on the crystal's structure and ground state.", "r²SCAN puts the magnetic metals Cr, Fe and Co too low in energy beside many of their compounds, so one that has been made can seem unstable, most of all where that element is among its competing phases.", "r²SCAN can give a metal moments that are too large, or that the real one lacks, and can choose the wrong order."], "caution": "Some of these results are doubtful; see the notes after them.", "values": {"electron_phonon_coupling_lambda": null, "superconducting_temperature_K": null}, "structure": {"cell": {"a": 6.149}, "sites": [["Sc", "4a", 0, 0, 0], ["Ti", "4b", 0.5, 0.5, 0.5], ["Co", "4c", 0.25, 0.25, 0.25], ["Ni", "4d", 0.75, 0.75, 0.75]], "relaxed_in": "r²SCAN", "starting_structure": "a calculated one from the Alexandria database"}, "ground_state": {"method": "r²SCAN", "program": "dft", "energy_above_hull_meV_per_atom": 113, "magnetic_order": "ferromagnetic", "kind_of_order_is_decided_in_this_method": false}, "notes_on_the_results": {"notes": ["No value is given. The ground state has moments, which a run in PBEsol didn't keep, and this calculation is of the crystal without them.", "The run's numbers follow all the same. They may be far off.", "The DFT code relaxed the crystal again in r²SCAN, where its volume is 2.9% smaller. Linear response gave its harmonic phonons and their coupling to the electrons, on a mesh that stands for a supercell 13 Å wide. The electrons' smearing of 0.4 eV, with which the phonons were calculated, can hide a weak charge-density wave.", "Coupling: λ = 0.69, with 1.04 states per eV per atom at r²SCAN's Fermi level. The phonons that couple have a logarithmic mean of 12.7 meV and a root mean square of 15.9 meV, so λ⟨ω²⟩ = 176 meV². That product goes inversely as the mass of the atoms that move, so it compares the strength of scattering only between crystals of like masses. The highest phonon is 38.6 meV.", "Phonons under 13.0 meV give half of λ. By wavevector, the 44% of the zone that couples most strongly gives half. The three lowest of the 12 branches give 55%. By the atoms that move, Sc gives 0.10, Ti gives 0.10, Co gives 0.20 and Ni gives 0.29.", "Transition: the isotropic Eliashberg equations give 3.5 K with an assumed repulsion of μ* = 0.13 at the phonons' root mean square energy, 4.7 K with 0.10 and 2.4 K with 0.16. McMillan's formula gives 3.8 K, and Allen and Dynes's 3.9 K.", "The anisotropic equations, which let the gap vary over the Fermi surface as it can in a clean crystal, and follow the density of states away from the Fermi level, give 4.2 K. At a quarter of that temperature, the middle 90% of the states at the Fermi level have gaps of 0.45 to 0.93 meV, a spread of 80% of their mean.", "The coupling makes the electrons 1 + λ = 1.69 times as heavy, and with that their heat capacity over the temperature is γ = 16.57 mJ/(mol K²) per formula unit. The bands alone give a plasma energy of E = 4.8 eV and a Fermi speed of v = 0.34 × 10⁶ m/s, in the mean over directions. Without defects, the London penetration depth is then ħc√(1 + λ)/E = 54 nm. Mitrović's fit gives a superconducting gap of Δ = 0.538 meV for the isotropic transition, and so a coherence length of ħv/(πΔ(1 + λ)) = 79 nm.", "With an eighth of the points on the mesh for the Fermi surface, λ comes out 11% lower, and the transition 1.1 K lower. That is usually mostly the coarser mesh's own error, and no error bar. The full mesh's density of states is within 3% of the converged one. The phonons' own mesh wasn't refined. The phonons were calculated directly at none of the wavevectors that would double the primitive cell, so an instability there could be missed.", "The remaining notes are on the crystal's structure and ground state.", "The magnetic order is undecided, since the lowest states are too close to rank with confidence."]}, "run_times": {"this_property": ["r²SCAN single point (4 atoms, 6×6×6 k-mesh): 4 s on 4 vCPUs (Intel Xeon).", "r²SCAN relaxation, 2 runs (4 atoms): 23 s (9×9×9 k-mesh, 5 steps) and 32 s (16×16×16 k-mesh, 2 steps) on 4 vCPUs (Intel Xeon).", "r²SCAN DFPT electron–phonon coupling with its ground state, Boltzmann resistivity and Eliashberg equations (4 atoms, 9×9×9 k-mesh, 3×3×3 q-mesh, 24×24×24 fine k- and q-mesh): 27 min on 16 vCPUs (Intel Xeon).", "Together these used 7.3 vCPU-hours."]}}